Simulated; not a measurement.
{"title": "Ligand exchange on a hydrogen-ended face, on Si(100)-(2×1), with one H on each dimer atom: LaCp₃ binds at Si–H and loses Cp as CpH", "sort": "ligand exchange on a hydrogen-ended face", "process": "Steps of this sort occur in a precursor's half-cycle of atomic layer deposition. These molecules and this surface are one of many combinations that were calculated for comparison, and need not be a working process.", "equation": "Si–H* + LaCp₃ → Si–La(C₅H₅)₂* + CpH", "notation": "A star marks what is bound to the surface. Cp is cyclopentadienyl.", "surface": "Si(100)-(2×1), with one H on each dimer atom", "molecules": ["LaCp₃, tris(cyclopentadienyl)lanthanum", "CpH, cyclopentadiene"], "series": [{"series": "on several surfaces: LaCp₃ binds at X–H and loses Cp as CpH", "what_changes": "the surface", "here": "Si(100)-(2×1), with one H on each dimer atom"}, {"series": "on Si(100)-(2×1), with one H on each dimer atom: M(C₅H₅)₃ binds at Si–H and loses Cp as CpH", "what_changes": "the central atom M", "here": "La"}, {"series": "on Si(100)-(2×1), with one H on each dimer atom: LaL₃ binds at Si–H and loses L as HL", "what_changes": "the ligand L", "here": "Cp"}], "method": {"slab": "The slab was cut from the bulk crystal, with 7 atomic layers and an H-capped back. The lowest 2 layers and their H are held. The cell has r²SCAN+rVV10's own lattice constants. This is the flat monohydride, whereas a wafer that was last cleaned in HF is rougher and richer in H. For this record DFT relaxed all but the 32 held atoms of the slab's 80 (Si₅₆H₂₄), in a periodic cell of 10.87 by 10.87 Å at 90° (1.18 nm²) that is 27.5 Å high. Any DFT that went into making the slab beforehand, as for its lattice constants, was done in our DFT code, another plane-wave PAW code.", "dft": "Plane-wave PAW DFT in VASP 6.6.1, with a cutoff of 500 eV, a 2×2 mesh of k-points shifted from Γ by 0.5 and 0.5 of a step, Gaussian smearing of 0.01 eV and a dipole correction. Each gas is one molecule in a box, at the same cutoff. The PAW datasets are VASP's C_GW_new, H_GW, La_GW and Si, whose projectors are applied in real space on slabs. Structures were converged on r²SCAN+rVV10's own forces, to 0.03 eV/Å unless a doubt says otherwise, by our optimiser, in which a learned potential only chooses the next point. Each energy is then a single point from a fresh start, with its total moment held at a whole number. Where a closed shell on a slab had orbitals that polarise easily, or a narrow gap, a start with opposed moments was tried too, and a triplet if that won, if the gap was narrow or, in r²SCAN+rVV10, if one atom had filled and empty levels close together. A molecule with a small gap was tried at other total moments. Other methods began from r²SCAN+rVV10's moments, and on a slab kept an open shell's total. The lowest state is given, and that search can miss a lower one. The values in HSE06-D3(BJ), rev-vdW-DF2 and RPBE are such single points on r²SCAN+rVV10's structures, and not those methods' own minima or saddles. RPBE has no dispersion term, so can put a state that dispersion binds, as it does a large adsorbed molecule, far too high. Short launches in RPBE start each run, seed its spins, and print the charges of r²SCAN+rVV10's orbitals, which they then hold still. Their energies and forces, of which VASP can warn, aren't used.", "search": "Paths were searched with the potential PET-MAD (PET-MAD-S 1.6, learned from r²SCAN without spin), with D3(BJ) added. From 2 choices of reacting atoms it relaxed 222 poses with the bonds half made, tried to climb from 32 of them to saddles, and drove the bonds from 20 other starts, and found 52 paths, repeats included. A second learned potential made 150 further searches for saddles and relaxed 200 poses of the adsorbed gas. The path that is given began as the second potential's proposal. 8 of the lowest paths were then tried in DFT. The record gives one that runs downhill from the gas if there is one, and otherwise the lowest, preferring those without side reactions. Each saddle has a negative curvature in DFT, and was followed down on both sides. A lower path, or another reaction altogether, may exist. Any barrier between the gas and the path's start wasn't searched for in DFT.", "clusters": "A value “on a cluster” is the slab's in HSE06-D3(BJ), plus the named method's less HSE06-D3(BJ)'s on C15H29LaSi9, which is cut from each structure around the reacting atoms, with H on its 12 cut bonds. A gas is its own cluster. Those runs are PySCF's, all-electron and scalar-relativistic (X2C), with density fitting and no counterpoise correction. The functionals are in x2c-TZVPPall with added diffuse functions, and the VV10 and rVV10 terms are evaluated on densities that were converged without them. Whatever the cluster leaves out, such as most of a molecule's binding by dispersion, stays the hybrid's. As a test of the cut, the change from r²SCAN+rVV10 to HSE06-D3(BJ) in the barrier differs by 0.01 eV between cluster and slab, or 1% of that value. In six other cases, ωB97M-V's values on a cluster lay a mean 0.07 eV (6%) from its values on the whole slab in our DFT code, mostly binding more, and 0.19 eV (25%) for one adsorption.", "zero_point_terms": "They are harmonic, from the vibrations of 17 atoms at and around the reacting bonds, with all the others held. Each is for r²SCAN+rVV10's own states, and needn't suit a method whose value is between others. None is given for a value whose free molecule isn't wholly among those atoms. DFT's are from central differences of 0.03 Å, which soften the turning of an X–H, so that a free H₂'s or HF's reads up to about 200i cm⁻¹. "}, "known_errors": ["This sort of step hasn't been checked against measurements. Where 17 of our saddles' energies from the gas were set against experiments, mostly for small molecules on silicon and metals, r²SCAN+rVV10 was off by 0.38 eV on average (70% of their mean size), and too low in 16. On the same structures the error was 0.30 eV (55%) in rev-vdW-DF2, 0.28 eV (51%) in RPBE. These checks, and any counts of repeated searches, are from calculations in our DFT code, another code. On our DFT code's structures for 81 cases, VASP's barriers and energies differed from that code's by a mean 0.016 eV in r²SCAN+rVV10 (1.4% of their mean size), by 0.009 eV or less in HSE06-D3(BJ) and RPBE (under 1%), and by 0.031 eV in rev-vdW-DF2 (3%). In the 38 quickest of 64 cases that were repeated whole, r²SCAN+rVV10's values differed by a median 0.013 eV (1%). But three of those searches ended with another path or site, and had values up to fourfold, or 1.5 eV, apart.", "In 97 random steps of this kind, searched with one potential, a second search with twice the tries found a path more than 0.1 eV lower, or one with no barrier, in 16, where barriers averaged 0.9 eV. Three slower ones hadn't ended, and neither search can find a mechanism that wasn't among its routes.", "In our DFT code, a finer k-mesh moved barriers and reaction energies by under 0.01 eV on average (under 1%), and by 0.17 eV at most.", "Energies are electronic ones, extrapolated to no smearing, with no zero-point, thermal or entropy terms and no spin–orbit coupling. They hold for this slab and coverage, and the slab's size wasn't varied for this case."], "reacting_bonds": {"site_and_mechanism": "at a SiH bonded to three Si, with that group's own hydrogen", "bonds_to_form": ["H79–C82", "La81–Si55"], "bonds_to_break": ["Si55–H79"], "bonds_free_to_break_or_stay": ["La81–C82", "La81–C83", "La81–C84", "La81–C85", "La81–C86"]}, "outcome": "One saddle was found on the path. The path's largest rise is from the adsorbed complex to the products apart.", "values": [{"quantity": "barrier", "definition": "The energy of the saddle less that of the adsorbed complex. The path itself starts 0.05 eV above the latter, and no barrier between those two was calculated.", "eV": {"r²SCAN+rVV10": 1.06, "HSE06-D3(BJ)": 1.1, "rev-vdW-DF2": 0.99, "RPBE": 1.22, "ωB97M-V on a cluster": 1.49}, "agreement": "The slab's 3 methods with dispersion span 0.11 eV, or 10% of r²SCAN+rVV10's value.", "zero_point_term_to_add_eV": {"r²SCAN+rVV10": 0.05}}, {"quantity": "saddle's energy from the gas", "definition": "The energy of the saddle less that of the reactants apart. It's negative where the saddle lies below the gas's level.", "eV": {"r²SCAN+rVV10": 0.31, "HSE06-D3(BJ)": 0.16, "rev-vdW-DF2": 0.23, "RPBE": 1.7, "ωB97M-V on a cluster": 0.58}, "agreement": "The slab's 3 methods with dispersion agree on the sign, and span 0.15 eV, or 48% of r²SCAN+rVV10's value. RPBE, without dispersion, has the same sign as r²SCAN+rVV10."}, {"quantity": "reverse barrier", "definition": "The energy of the saddle less that of the path's end.", "eV": {"r²SCAN+rVV10": 0.03, "HSE06-D3(BJ)": 0.08, "rev-vdW-DF2": 0.02, "RPBE": 0.1, "ωB97M-V on a cluster": 0.24}, "agreement": "The slab's 3 methods with dispersion span 0.06 eV.", "zero_point_term_to_add_eV": {"r²SCAN+rVV10": 0.0}}, {"quantity": "largest rise", "definition": "Each method's own largest rise from one state to a later one, between the reactants and the products, among the states that it calculated. In r²SCAN+rVV10 it's from the adsorbed complex to the products apart.", "eV": {"r²SCAN+rVV10": 1.79, "HSE06-D3(BJ)": 1.69, "rev-vdW-DF2": 1.7, "RPBE": 1.7, "ωB97M-V on a cluster": 1.88}, "agreement": "The slab's 3 methods with dispersion span 0.10 eV, or 6% of r²SCAN+rVV10's value.", "zero_point_term_to_add_eV": {"r²SCAN+rVV10": 0.03}}, {"quantity": "adsorption energy", "definition": "The energy of the adsorbed complex less that of the reactants apart. It's negative where the gas binds, before it reacts. Only places near the reacting sites were searched.", "eV": {"r²SCAN+rVV10": -0.75, "HSE06-D3(BJ)": -0.94, "rev-vdW-DF2": -0.77, "RPBE": 0.48, "ωB97M-V on a cluster": -0.9}, "agreement": "The slab's 3 methods with dispersion agree on the sign, and span 0.19 eV, or 25% of r²SCAN+rVV10's value. RPBE, without dispersion, has the opposite sign to r²SCAN+rVV10."}, {"quantity": "reaction energy", "definition": "The energy of the products apart less that of the reactants apart. It's negative where the step releases energy. The surface after was relaxed from this path's end, and may not be in its lowest form.", "eV": {"r²SCAN+rVV10": 1.05, "HSE06-D3(BJ)": 0.75, "rev-vdW-DF2": 0.94, "RPBE": 1.27, "ωB97M-V on a cluster": 0.98}, "agreement": "The slab's 3 methods with dispersion agree on the sign, and span 0.30 eV, or 29% of r²SCAN+rVV10's value. RPBE, without dispersion, has the same sign as r²SCAN+rVV10."}, {"quantity": "reaction energy to the lowest product found", "definition": "The same equation's energy, to the lowest product of a separate search over sites and conformers, which a learned potential proposed and DFT relaxed. No path to that product was calculated. This case's series take this value. Its route or site, before it relaxed: at a SiH bonded to three Si, with that group's own hydrogen. In it Si55 is bonded to Si47, Si42, Si54 and La81. It's the lower of the two in r²SCAN+rVV10, but in RPBE the product of the plain reaction energy lies lower.", "eV": {"r²SCAN+rVV10": 0.79, "HSE06-D3(BJ)": 0.45, "rev-vdW-DF2": 0.67, "RPBE": 1.32}, "agreement": "The slab's 3 methods with dispersion agree on the sign, and span 0.34 eV, or 43% of r²SCAN+rVV10's value. RPBE, without dispersion, has the same sign as r²SCAN+rVV10."}, {"quantity": "reaction energy before anything leaves", "definition": "The energy of the path's end less that of the reactants apart.", "eV": {"r²SCAN+rVV10": 0.28, "HSE06-D3(BJ)": 0.08, "rev-vdW-DF2": 0.2, "RPBE": 1.6, "ωB97M-V on a cluster": 0.35}, "agreement": "The slab's 3 methods with dispersion agree on the sign, and span 0.20 eV, or 71% of r²SCAN+rVV10's value. RPBE, without dispersion, has the same sign as r²SCAN+rVV10."}, {"quantity": "desorption energy of what leaves", "definition": "The energy of the products apart less that of the path's end. It includes the surface's relaxation afterwards, and no barrier to it was searched for.", "eV": {"r²SCAN+rVV10": 0.77, "HSE06-D3(BJ)": 0.67, "rev-vdW-DF2": 0.73, "RPBE": -0.33, "ωB97M-V on a cluster": 0.63}, "agreement": "The slab's 3 methods with dispersion agree on the sign, and span 0.10 eV, or 13% of r²SCAN+rVV10's value. RPBE, without dispersion, has the opposite sign to r²SCAN+rVV10.", "zero_point_term_to_add_eV": {"r²SCAN+rVV10": -0.02}}], "rate_constants": {"about": "log₁₀ of rates in s⁻¹ over one saddle at one site, by harmonic transition-state theory. Each takes its method's energies, and r²SCAN+rVV10's quantum vibrations of the atoms that the zero-point terms cover, with those under 50 cm⁻¹ raised to that. The spread is that of the methods with dispersion. It isn't the whole error, since tunnelling, other paths, anharmonic motion and the other atoms' entropy are left out. None is given where a barrier is too low for the theory, or from a molecule that the method binds by under 3kT. They haven't been checked against measurements, and aren't rates of growth or etching.", "tables": [{"of": "From the adsorbed complex over the saddle. The molecule can desorb instead, so this doesn't rank gases by how readily they react. The products lie above this saddle, so the whole step can be far slower.", "rates": [{"celsius": 100, "log10_per_second": {"r²SCAN+rVV10": -3.5, "HSE06-D3(BJ)": -4.1, "rev-vdW-DF2": -2.7, "RPBE": null, "ωB97M-V on a cluster": -9.3}, "spread_in_decades": 6.6}, {"celsius": 200, "log10_per_second": {"r²SCAN+rVV10": -0.5, "HSE06-D3(BJ)": -1.0, "rev-vdW-DF2": 0.2, "RPBE": null, "ωB97M-V on a cluster": -5.1}, "spread_in_decades": 5.3}, {"celsius": 300, "log10_per_second": {"r²SCAN+rVV10": 1.5, "HSE06-D3(BJ)": 1.1, "rev-vdW-DF2": 2.1, "RPBE": null, "ωB97M-V on a cluster": -2.3}, "spread_in_decades": 4.4}, {"celsius": 400, "log10_per_second": {"r²SCAN+rVV10": 2.9, "HSE06-D3(BJ)": 2.6, "rev-vdW-DF2": 3.4, "RPBE": null, "ωB97M-V on a cluster": -0.3}, "spread_in_decades": 3.7}]}, {"of": "Backwards from the path's end over the saddle. The molecule can desorb instead, so this doesn't rank gases by how readily they react.", "rates": [{"celsius": 100, "log10_per_second": {"r²SCAN+rVV10": 10.5, "HSE06-D3(BJ)": 9.8, "rev-vdW-DF2": null, "RPBE": null, "ωB97M-V on a cluster": 7.7}}, {"celsius": 200, "log10_per_second": {"r²SCAN+rVV10": 10.5, "HSE06-D3(BJ)": 10.0, "rev-vdW-DF2": null, "RPBE": null, "ωB97M-V on a cluster": 8.3}}, {"celsius": 300, "log10_per_second": {"r²SCAN+rVV10": 10.5, "HSE06-D3(BJ)": 10.1, "rev-vdW-DF2": null, "RPBE": null, "ωB97M-V on a cluster": 8.7}}, {"celsius": 400, "log10_per_second": {"r²SCAN+rVV10": 10.5, "HSE06-D3(BJ)": 10.1, "rev-vdW-DF2": null, "RPBE": null, "ωB97M-V on a cluster": 9.0}}]}]}, "notes": ["HSE06-D3(BJ)'s exact exchange is on VASP's coarser grid (PRECFOCK = Fast). "], "states": {"about": "All of these are r²SCAN+rVV10's, unless a key names another method. An atom's number is its place in the cell, and a bonded neighbour is any atom within about 1.3 times the sum of the covalent radii, which at a saddle can be a mere contact. Energies count from the surface before the step, with any arriving gas far away. An imaginary wavenumber is from DFT's curvature along a direction that the optimiser's model gave, so its size is roughly a lower limit. Stiff vibrations are the harmonic ones above 1300 cm⁻¹, of the atoms around the reacting bonds alone. A slab's gap and edges are those of the whole thin slab at its k-points, surface states and underside included, so they aren't the material's own. Those points omit Γ, so they can overstate even the slab's gap, and serve only to compare states. Where a molecule has no bound empty level, its LUMO is a state of its box. The dipole is the whole cell's, and is positive where its positive end is on top. Bader's charges are left out where their basins were doubtful, and on a slab with covalent bonds between like atoms, where their signs can mislead. Hirshfeld's are on another scale, and are usually several times smaller. ", "in_order": [{"state": "the surface before the step", "is": "a minimum", "lengths_Å": {"Si55–H79": 1.49}, "stiff_vibrations_per_cm": [2153, 2159], "bonded_neighbours_Å": {"Si55": "H79 1.49, Si47 2.35, Si42 2.36, Si54 2.41", "H79": "Si55 1.49"}, "hirshfeld_charges_e": {"Si55": 0.07, "H79": -0.07}, "gap_eV": {"r²SCAN+rVV10": 1.69, "HSE06-D3(BJ)": 2.12}, "band_edges_from_the_vacuum_eV": {"r²SCAN+rVV10": {"highest_filled": -5.25, "lowest_empty": -3.56}, "HSE06-D3(BJ)": {"highest_filled": -5.5, "lowest_empty": -3.38}}, "dipole_e_Å": 0.04}, {"state": "the arriving gas", "is": "a molecule of LaC₁₅H₁₅", "lengths_Å": {"La81–C82": 2.85, "La81–C83": 2.83, "La81–C84": 2.82, "La81–C85": 2.82, "La81–C86": 2.83}, "bonded_neighbours_Å": {"La81": "15 C at 2.81 to 2.85", "C82": "H87 1.08, C83 1.41, C86 1.41, La81 2.85", "C83": "H88 1.08, C82 1.41, C84 1.42, La81 2.83", "C84": "H89 1.08, C85 1.41, C83 1.42, La81 2.82", "C85": "H90 1.08, C84 1.41, C86 1.42, La81 2.82", "C86": "H91 1.08, C82 1.41, C85 1.42, La81 2.83"}, "homo_lumo_gap_eV": {"r²SCAN+rVV10": 3.19, "HSE06-D3(BJ)": 3.77}}, {"state": "the adsorbed complex", "is": "a minimum off the path, the lowest that was found with the gas whole, which may lie at another site", "energy_eV": -0.75, "lengths_Å": {"La81–C82": 2.83, "La81–C83": 2.84, "La81–C84": 2.86, "La81–C85": 2.84, "La81–C86": 2.82, "La81–H79": 2.71, "La81–Si55": 4.21}, "bonded_neighbours_Å": {"Si55": "H79 1.51, Si42 2.36, Si47 2.36, Si54 2.42", "H79": "Si55 1.51", "La81": "15 C at 2.82 to 2.86", "C82": "H87 1.08, C86 1.41, C83 1.41, La81 2.83", "C83": "H88 1.08, C84 1.41, C82 1.41, La81 2.84", "C84": "H89 1.08, C85 1.41, C83 1.41, La81 2.86", "C85": "H90 1.08, C84 1.41, C86 1.42, La81 2.84", "C86": "H91 1.08, C82 1.41, C85 1.42, La81 2.82"}, "gap_eV": {"r²SCAN+rVV10": 1.29, "HSE06-D3(BJ)": 1.83}, "dipole_e_Å": -0.1}, {"state": "the path's start", "is": "a minimum", "energy_eV": -0.7, "lengths_Å": {"H79–C82": 2.76, "La81–Si55": 4.07, "Si55–H79": 1.5, "La81–C82": 2.87, "La81–C83": 2.86, "La81–C84": 2.82, "La81–C85": 2.81, "La81–C86": 2.84}}, {"state": "the saddle", "is": "a saddle", "energy_eV": 0.31, "lengths_Å": {"H79–C82": 1.3, "La81–Si55": 3.44, "Si55–H79": 1.99, "La81–C82": 2.91, "La81–C83": 2.89, "La81–C84": 2.92, "La81–C85": 2.98, "La81–C86": 2.99}, "angles_deg": {"Si55–H79–C82": 164, "La81–C82–H79": 58, "H79–Si55–La81": 45, "C82–La81–Si55": 61, "C83–La81–Si55": 83, "C84–La81–Si55": 107, "C85–La81–Si55": 102, "C86–La81–Si55": 76}, "imaginary_wavenumber_per_cm": 255, "bonded_neighbours_Å": {"Si55": "Si47 2.38, Si42 2.40, Si54 2.41, La81 3.44", "H79": "C82 1.30, La81 2.48", "La81": "H79 2.48, 15 C at 2.80 to 2.99, Si55 3.44", "C82": "H87 1.09, H79 1.30, C83 1.46, C86 1.46, La81 2.91", "C83": "H88 1.08, C84 1.38, C82 1.46, La81 2.89", "C84": "H89 1.08, C83 1.38, C85 1.44, La81 2.92", "C85": "H90 1.08, C86 1.38, C84 1.44, La81 2.98", "C86": "H91 1.08, C85 1.38, C82 1.46, La81 2.99"}, "gap_eV": {"r²SCAN+rVV10": 1.68, "HSE06-D3(BJ)": 2.1}, "dipole_e_Å": 0.37}, {"state": "the path's end", "is": "a minimum", "energy_eV": 0.28, "lengths_Å": {"H79–C82": 1.15, "La81–Si55": 3.37, "Si55–H79": 2.45, "La81–C82": 2.99, "La81–C83": 2.99, "La81–C84": 3.05, "La81–C85": 3.09, "La81–C86": 3.06}, "bonded_neighbours_Å": {"Si55": "Si47 2.39, Si42 2.41, Si54 2.42, La81 3.37", "H79": "C82 1.15, La81 2.61", "La81": "H79 2.61, 15 C at 2.79 to 3.09, Si55 3.37", "C82": "H87 1.10, H79 1.15, C83 1.48, C86 1.48, La81 2.99", "C83": "H88 1.08, C84 1.37, C82 1.48, La81 2.99", "C84": "H89 1.08, C83 1.37, C85 1.45, La81 3.05", "C85": "H90 1.08, C86 1.36, C84 1.45, La81 3.09", "C86": "H91 1.08, C85 1.36, C82 1.48, La81 3.06"}, "gap_eV": {"r²SCAN+rVV10": 1.6, "HSE06-D3(BJ)": 2.09}, "dipole_e_Å": 0.68, "other_bonds_since_the_reactants": "H79–La81 formed"}, {"state": "the surface after the step", "is": "a minimum", "lengths_Å": {"La81–Si55": 3.16}, "stiff_vibrations_per_cm": [1882], "bonded_neighbours_Å": {"Si55": "Si47 2.38, Si42 2.39, Si54 2.44, La81 3.16", "La81": "H78 2.69, 10 C at 2.76 to 2.82, Si55 3.16, Si54 3.53"}, "gap_eV": {"r²SCAN+rVV10": 1.67, "HSE06-D3(BJ)": 2.1}, "band_edges_from_the_vacuum_eV": {"r²SCAN+rVV10": {"highest_filled": -4.58, "lowest_empty": -2.91}, "HSE06-D3(BJ)": {"highest_filled": -4.81, "lowest_empty": -2.71}}, "dipole_e_Å": 0.48, "other_bonds_since_the_reactants": "Si54–La81 and H78–La81 formed"}, {"state": "the leaving gas", "is": "a molecule of C₅H₆", "lengths_Å": {"H79–C82": 1.1}, "bonded_neighbours_Å": {"H79": "C82 1.10", "C82": "H87 1.10, H79 1.10, C83 1.49, C86 1.50", "C83": "H88 1.08, C84 1.35, C82 1.49", "C84": "H89 1.08, C83 1.35, C85 1.46", "C85": "H90 1.08, C86 1.35, C84 1.46", "C86": "H91 1.08, C85 1.35, C82 1.50"}, "hirshfeld_charges_e": {"H79": 0.06, "C82": -0.07, "C83": -0.05, "C84": -0.06, "C85": -0.06, "C86": -0.05}, "homo_lumo_gap_eV": {"r²SCAN+rVV10": 4.14, "HSE06-D3(BJ)": 4.99}}]}, "structures": {"about": "Positions in Å of the reacting groups and the atoms that hold them, with the vacuum along +z. The slab is periodic in its plane, so two bonded atoms may be printed a cell apart. The minima and saddles are r²SCAN+rVV10's.", "the path's start": "Si42 6.87 9.43 13.74; Si47 9.60 12.16 13.71; Si54 10.39 8.64 14.93; Si55 8.69 10.35 14.92; H79 8.34 10.73 16.33; La81 9.13 10.85 18.93; C82 8.02 13.14 17.62; C83 8.78 13.67 18.68; C84 8.15 13.31 19.89; C85 6.99 12.56 19.57; C86 6.92 12.45 18.17; H87 8.23 13.27 16.56; H88 9.68 14.26 18.58; H89 8.48 13.58 20.88; H90 6.28 12.15 20.28; H91 6.14 11.93 17.61; C92 11.56 9.82 20.02; C93 11.92 10.30 18.75; C94 11.83 11.72 18.77; C95 11.41 12.11 20.06; C96 11.22 10.94 20.83; H97 11.53 8.79 20.33; H98 12.25 9.69 17.92; H99 12.08 12.38 17.96; H100 11.26 13.12 20.40; H101 10.91 10.90 21.87; C102 8.53 8.50 20.37; C103 7.28 9.16 20.23; C104 6.90 9.08 18.87; C105 7.91 8.38 18.17; C106 8.92 8.02 19.10; H107 9.08 8.37 21.29; H108 6.71 9.61 21.02; H109 5.99 9.48 18.44; H110 7.91 8.14 17.12; H111 9.82 7.47 18.87", "the saddle": "Si42 6.92 9.47 13.81; Si47 9.57 12.10 13.75; Si54 10.37 8.64 14.94; Si55 8.70 10.37 15.14; H79 8.15 11.66 16.54; La81 8.96 10.48 18.57; C82 7.60 12.65 17.19; C83 8.45 13.30 18.18; C84 7.93 13.07 19.43; C85 6.72 12.30 19.29; C86 6.50 12.07 17.96; H87 7.40 13.17 16.25; H88 9.34 13.87 17.94; H89 8.35 13.41 20.37; H90 6.09 11.97 20.11; H91 5.67 11.52 17.52; C92 11.37 9.64 19.77; C93 11.78 10.13 18.52; C94 11.61 11.54 18.52; C95 11.09 11.91 19.78; C96 10.93 10.73 20.55; H97 11.40 8.60 20.08; H98 12.19 9.54 17.70; H99 11.86 12.21 17.72; H100 10.87 12.92 20.10; H101 10.57 10.68 21.57; C102 8.43 8.33 20.30; C103 7.18 8.97 20.15; C104 6.74 8.76 18.83; C105 7.72 7.99 18.16; C106 8.77 7.73 19.07; H107 9.03 8.30 21.21; H108 6.64 9.50 20.93; H109 5.80 9.10 18.40; H110 7.68 7.65 17.14; H111 9.67 7.16 18.86", "the path's end": "Si42 6.94 9.48 13.82; Si47 9.57 12.08 13.75; Si54 10.35 8.66 14.94; Si55 8.69 10.40 15.20; H79 8.21 12.24 16.73; La81 9.05 10.57 18.55; C82 7.76 13.03 17.44; C83 8.69 13.54 18.47; C84 8.19 13.25 19.71; C85 6.92 12.56 19.55; C86 6.65 12.43 18.22; H87 7.45 13.78 16.70; H88 9.62 14.05 18.25; H89 8.64 13.50 20.66; H90 6.30 12.22 20.37; H91 5.79 11.95 17.78; C92 11.43 9.57 19.66; C93 11.85 10.13 18.44; C94 11.74 11.54 18.55; C95 11.26 11.84 19.84; C96 11.05 10.62 20.53; H97 11.42 8.51 19.90; H98 12.21 9.59 17.58; H99 12.00 12.26 17.79; H100 11.09 12.83 20.24; H101 10.71 10.51 21.55; C102 8.39 8.46 20.27; C103 7.17 9.16 20.09; C104 6.75 8.97 18.75; C105 7.71 8.16 18.11; C106 8.72 7.85 19.04; H107 8.96 8.41 21.19; H108 6.64 9.71 20.85; H109 5.85 9.36 18.30; H110 7.67 7.82 17.09; H111 9.60 7.24 18.85"}, "run_times": ["search for the step's paths with the learned potential PET-MAD and D3(BJ) (111 atoms): 1,806 s on 16 vCPUs (AMD EPYC).", "first guesses at the step's saddles with the learned potential PET-MAD and D3(BJ) (111 atoms): 449 s on 16 vCPUs (AMD EPYC).", "searches for saddles and their ends with a learned potential, and not DFT, 3 runs (111 atoms): 17 to 71 s each on one shared H100.", "relaxations with a learned potential, and not DFT, 2 runs (100 to 111 atoms): 27 to 38 s each on one shared H100.", "checks of the proposed structures with the learned potential PET-MAD and D3(BJ), 2 runs (111 atoms): 50 to 248 s each on 8 vCPUs (AMD EPYC).", "search for the lowest product with the learned potential PET-MAD and D3(BJ) (111 atoms): 351 s on 16 vCPUs (AMD EPYC).", "single points of a molecule or a capped cluster in HSE06-D3(BJ), ωB97M-V, r²SCAN+rVV10, in a triple-zeta basis, in PySCF, 2 runs (11 to 23 atoms): 53 to 197 s each on 8 vCPUs (AMD EPYC).", "single points of a molecule or a capped cluster in HSE06-D3(BJ), ωB97M-V, r²SCAN+rVV10, in a triple-zeta basis, in PySCF (31 atoms): 423 s on 16 vCPUs (AMD EPYC).", "single points of a molecule or a capped cluster in HSE06-D3(BJ), ωB97M-V, r²SCAN+rVV10, in a triple-zeta basis, in PySCF, in which at least one calculation stopped for want of memory, 3 runs (54 atoms): 546 to 877 s each on 32 vCPUs (AMD EPYC, Intel Xeon).", "single points of a molecule or a capped cluster in HSE06-D3(BJ), ωB97M-V, r²SCAN+rVV10, in a triple-zeta basis, in PySCF, 3 runs (54 atoms): 849 to 1,523 s each on 60 vCPUs (AMD EPYC).", "single points of a molecule or a capped cluster in HSE06-D3(BJ), ωB97M-V, r²SCAN+rVV10, in a triple-zeta basis, in PySCF (43 atoms): 512 s on 32 vCPUs (AMD EPYC)."]}